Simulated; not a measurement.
{"material": "amorphous SiO₂/largely crystalline HfO₂ with an oxide layer of 50% Gd and 50% Tm", "family": "dipole layers between amorphous silica and largely crystalline hafnia", "design": {"dopant": "Tm", "codopant": "Gd", "share": 50}, "added_cations_1e14_per_cm2": {"Gd": 3.63, "Tm": 3.63}, "method": "Learned potentials made this structure. NEP89 quenched the two films, and PET-MAD relaxed them, and then, with every mass set to 25 u, melted the middle of the stack at 5000 K, held it at 3200 K for 4.5 ps, cooled it to 1400 K in 9 ps and then to 100 K, and relaxed it. r²SCAN in VASP at 420 eV (PAW, Γ point, dipole correction) then relaxed it for up to 12 steps, towards 0.12 eV/Å. Atoms tagged 0 stayed where the potentials put them, and those tagged 2 moved as one body. A threshold shift is the vacuum step of a blank, which is the same stack with a layer of HfO₂, less this stack's. The learned potential is poor for open 4f shells, so it melted Y in place of Gd, and only the DFT relaxation tells the two apart. There Gd is trivalent, with its 4f electrons held in the core, so their levels are left out of the gap. The learned potential is poor for open 4f shells, so it melted Lu in place of Tm, and only the DFT relaxation tells the two apart. There Tm is trivalent, with its 4f electrons held in the core, so their levels are left out of the gap. Our DFT code has no PAW file of Eu, Gd or Yb with 4f in the core, so VASP calculated these cells. The undoped ones are our DFT code's.", "check_against_measurements": "This method missed its check: for six elements, differences between mean shifts were 0.32 V off, where 0.25 was allowed and predicting no change gives 0.44. That supports a large change's direction, and not its size. The other quantities are unchecked. Measured with Gd alone, in other stacks: about −0.35 V from a cap of unknown dose, though +0.11 V without the gate's silicon overlayer (Caraveo-Frescas et al., Applied Physics Letters, 2012). No measured shift was compared for Tm.", "limits": "There is no silicon channel, gate metal or fixed charge, and the layer was put at the interface by hand. The potentials have no explicit long-range electrostatics. PET-MAD's energies favour large dipoles more than r²SCAN's do, so it probably exaggerates differences between layers. The slab's free faces can set its gap. The melt's height is fixed by an assumed volume for each oxide, which the added thickness mostly repeats.", "note": "This is one small glass. Its step scatters from glass to glass by 0.6 to 1.2 V, depending on the layer, so only the mean of many is a prediction. A state's shares are of its weight inside VASP's PAW spheres, and another division would give other shares.", "caution": "Some of these results are doubtful; see the notes after them.", "zero_of_the_shifts": "The blank only adds HfO₂ to HfO₂, which should shift nothing, yet its vacuum step lies 0.26 ± 0.05 V from that of the stack with no layer, for an unknown cause. So the zero of these shifts is unsure by about that much, and those from the blank were mostly more negative than the measured ones.", "threshold_shift_of_all_cells_V": {"mean": -0.281, "standard_error": 0.082, "cells": 128, "mean_from_the_stack_with_no_layer": -0.016}, "r2SCAN": {"vacuum_step_hafnia_less_silica_eV": -2.05, "slab_gap_eV": 3.406, "highest_filled_state_shares": {"Si": 0.01, "O": 0.96, "Hf": 0.01, "Gd": 0.01, "Tm": 0.02}, "lowest_empty_state_shares": {"Si": 0.0, "O": 0.15, "Hf": 0.85, "Gd": 0.0, "Tm": 0.0}, "threshold_shift_V": 0.677, "largest_force_left_eV_per_angstrom": 0.487, "dopants": {"Gd": {"effective_coordination_number": 5.51, "oxygen_bond_angstrom": 2.306, "share_of_its_oxygens_on_Si": 0.42, "share_of_its_oxygens_on_Hf": 0.63}, "Tm": {"effective_coordination_number": 5.29, "oxygen_bond_angstrom": 2.189, "share_of_its_oxygens_on_Si": 0.52, "share_of_its_oxygens_on_Hf": 0.52}}, "Si_O_Si_bridges": 41, "oxygens_on_one_Si": 14, "O_O_bonds": 0}, "structure_from_the_learned_potentials": {"cell_angstrom": [10.5, 10.5, 29.0], "elements": "Si Si Si O Si O Si O O O O Si Si Si Si O O Si O Si Si O O Si O Si O O Si O O Si O Si O Si Si O Si Si Si O O O O O O O O Si O O O O Si O O O O O O O O O O O O O O O O O O Hf Hf O O O O O O O O O Hf O O O O O O O O Hf O O O Hf O Hf O O Hf O Hf Hf Hf O O O Hf O O Hf Hf O O Hf O O Hf Hf O O O Hf Hf O O Hf Hf O Hf O O O O Hf Hf O O Hf O O O O O O O O Gd Gd O O O Gd Tm Tm Tm O Tm O O Gd", "tags": "10111100011101110101110110100110100001000111000001010100100100000101011121111211211122212221211122121122112222222211222211212111121121211212122111111111111111111111", "positions_angstrom": [[4.438, 6.241, 10.356], [4.583, 10.281, 6.049], [5.916, 6.035, 12.82], [0.566, 0.855, 11.011], [7.595, 10.481, 12.804], [8.263, 4.146, 10.035], [7.96, 3.932, 8.434], [3.571, 0.845, 5.291], [2.392, 4.998, 7.553], [8.576, 8.983, 16.81], [5.742, 6.817, 9.579], [6.153, 0.214, 15.264], [2.43, 1.911, 5.808], [2.217, 1.016, 10.981], [4.296, 3.081, 10.351], [2.961, 0.489, 9.657], [4.439, 0.126, 7.651], [9.506, 10.245, 16.51], [9.932, 1.533, 7.307], [8.594, 5.336, 11.131], [9.791, 10.302, 10.699], [4.698, 6.633, 11.882], [4.771, 2.489, 8.829], [8.895, 2.103, 14.382], [4.369, 4.649, 10.194], [3.667, 1.329, 8.453], [3.081, 6.713, 9.656], [2.744, 3.464, 5.379], [8.448, 7.494, 6.605], [6.016, 7.118, 14.017], [2.724, 0.567, 12.397], [3.612, 7.319, 6.336], [2.447, 7.952, 15.827], [7.721, 10.218, 5.867], [0.664, 5.128, 5.687], [2.115, 6.365, 8.384], [6.062, 6.389, 8.074], [9.811, 4.807, 12.098], [2.249, 4.91, 5.928], [8.604, 1.15, 8.161], [9.87, 1.815, 5.703], [2.566, 2.706, 10.778], [8.854, 9.798, 11.936], [10.378, 8.942, 10.01], [9.361, 3.34, 5.366], [0.924, 1.578, 5.238], [7.606, 2.42, 7.976], [9.434, 7.773, 7.883], [8.337, 8.736, 5.565], [9.986, 7.49, 9.36], [4.711, 6.505, 7.214], [5.118, 2.457, 11.5], [7.852, 10.403, 7.48], [6.172, 10.441, 12.151], [9.651, 4.77, 6.109], [9.295, 4.494, 7.682], [0.689, 6.438, 9.112], [6.132, 10.405, 5.522], [3.072, 6.178, 5.279], [8.966, 6.699, 10.317], [4.128, 8.732, 5.749], [7.008, 7.414, 7.299], [8.808, 6.131, 5.775], [6.715, 4.896, 8.064], [2.352, 7.602, 7.345], [4.05, 4.833, 16.077], [8.712, 0.802, 5.124], [9.123, 0.965, 15.526], [2.51, 1.845, 7.435], [8.926, 0.726, 9.674], [7.338, 5.801, 12.045], [5.463, 4.652, 13.44], [8.693, 1.694, 23.803], [8.727, 6.846, 19.613], [3.172, 0.089, 19.739], [6.886, 7.249, 18.959], [2.195, 1.867, 19.883], [8.663, 3.444, 21.848], [6.268, 1.649, 14.524], [7.554, 4.892, 19.325], [1.008, 8.68, 23.876], [9.505, 8.692, 20.125], [5.194, 3.34, 18.204], [7.56, 1.939, 19.397], [4.818, 5.182, 22.333], [8.697, 8.686, 23.812], [8.66, 10.433, 21.856], [6.6, 5.619, 16.426], [5.937, 3.435, 22.036], [3.447, 1.686, 23.815], [8.666, 6.944, 21.847], [9.637, 0.469, 17.976], [0.693, 6.938, 22.047], [8.839, 3.42, 19.751], [2.14, 5.046, 20.017], [1.657, 4.394, 13.898], [3.449, 8.677, 23.803], [7.407, 6.935, 23.429], [9.925, 1.641, 20.269], [10.073, 5.19, 22.334], [10.055, 3.505, 18.193], [9.761, 6.608, 17.951], [7.402, 3.44, 23.429], [3.414, 6.916, 21.855], [3.215, 6.766, 19.707], [8.701, 0.034, 19.712], [10.073, 8.685, 22.346], [3.408, 10.439, 21.858], [3.408, 3.426, 21.849], [3.447, 5.173, 23.809], [10.074, 1.688, 22.341], [1.006, 1.688, 23.871], [1.004, 5.188, 23.867], [7.405, 10.437, 23.437], [2.534, 3.6, 15.61], [1.712, 7.051, 18.426], [0.685, 3.438, 22.05], [2.158, 10.433, 23.446], [6.258, 8.683, 23.86], [0.686, 10.435, 22.063], [5.93, 5.338, 18.25], [0.814, 5.128, 18.419], [6.252, 5.186, 23.858], [6.798, 10.047, 19.3], [8.694, 5.194, 23.8], [0.574, 7.501, 16.473], [3.441, 3.457, 19.634], [9.721, 6.982, 15.048], [4.668, 1.628, 20.17], [2.157, 6.929, 23.44], [5.606, 8.691, 18.375], [4.459, 6.857, 18.088], [4.816, 1.687, 22.339], [4.186, 8.658, 20.074], [6.254, 1.692, 23.862], [1.842, 10.228, 18.38], [4.661, 5.211, 20.115], [4.825, 8.681, 22.336], [5.91, 1.411, 18.475], [5.932, 10.436, 22.052], [4.385, 10.471, 18.09], [2.157, 3.434, 23.438], [5.939, 6.932, 22.038], [9.957, 5.233, 20.211], [10.368, 2.622, 13.914], [6.553, 0.633, 16.779], [8.296, 1.439, 13.037], [8.23, 3.497, 14.941], [3.877, 2.627, 14.627], [0.436, 9.568, 16.083], [2.681, 10.228, 16.212], [10.029, 4.869, 14.624], [4.601, 10.272, 14.997], [7.305, 9.786, 14.381], [2.293, 3.666, 17.937], [4.356, 6.906, 15.623], [0.895, 1.76, 18.182], [5.818, 3.675, 15.149], [0.885, 3.38, 12.283], [0.951, 5.331, 16.331], [4.656, 1.185, 13.063], [1.805, 1.733, 16.255], [5.778, 8.408, 16.466], [7.607, 7.621, 15.46]]}, "structure_after_r2SCAN": {"cell_angstrom": [10.5, 10.5, 29.0], "elements": "Si Si Si O Si O Si O O O O Si Si Si Si O O Si O Si Si O O Si O Si O O Si O O Si O Si O Si Si O Si Si Si O O O O O O O O Si O O O O Si O O O O O O O O O O O O O O O O O O Hf Hf O O O O O O O O O Hf O O O O O O O O Hf O O O Hf O Hf O O Hf O Hf Hf Hf O O O Hf O O Hf Hf O O Hf O O Hf Hf O O O Hf Hf O O Hf Hf O Hf O O O O Hf Hf O O Hf O O O O O O O O Gd Gd O O O Gd Tm Tm Tm O Tm O O Gd", "tags": "10111100011101110101110110100110100001000111000001010100100100000101011121111211211122212221211122121122112222222211222211212111121121211212122111111111111111111111", "positions_angstrom": [[4.453, 6.303, 10.332], [4.583, 10.281, 6.049], [6.078, 6.226, 12.782], [0.682, 0.79, 10.948], [7.826, 10.63, 12.739], [8.315, 4.123, 10.027], [7.96, 3.932, 8.434], [3.571, 0.845, 5.291], [2.392, 4.998, 7.553], [8.862, 9.174, 16.741], [5.753, 6.884, 9.562], [6.485, 0.412, 15.184], [2.43, 1.911, 5.808], [2.282, 1.092, 10.979], [4.314, 3.168, 10.293], [3.061, 0.486, 9.71], [4.439, 0.126, 7.651], [9.889, 10.366, 16.481], [9.932, 1.533, 7.307], [8.692, 5.299, 11.117], [9.9, 10.29, 10.638], [4.768, 6.648, 11.865], [4.771, 2.489, 8.829], [9.225, 2.181, 14.318], [4.359, 4.728, 10.062], [3.667, 1.329, 8.453], [3.06, 6.765, 9.679], [2.744, 3.464, 5.379], [8.448, 7.494, 6.605], [6.379, 7.457, 13.773], [2.803, 0.892, 12.458], [3.612, 7.319, 6.336], [2.87, 8.055, 15.763], [7.721, 10.218, 5.867], [0.664, 5.128, 5.687], [2.115, 6.365, 8.384], [6.062, 6.389, 8.074], [9.972, 4.861, 12.05], [2.249, 4.91, 5.928], [8.604, 1.15, 8.161], [9.87, 1.815, 5.703], [2.611, 2.773, 10.648], [8.998, 9.81, 11.905], [10.449, 8.911, 9.968], [9.361, 3.34, 5.366], [0.924, 1.578, 5.238], [7.606, 2.42, 7.976], [9.434, 7.773, 7.883], [8.337, 8.736, 5.565], [10.001, 7.471, 9.346], [4.711, 6.505, 7.214], [5.145, 2.721, 11.526], [7.852, 10.403, 7.48], [6.389, 10.662, 12.108], [9.651, 4.77, 6.109], [9.295, 4.494, 7.682], [0.682, 6.396, 9.094], [6.132, 10.405, 5.522], [3.072, 6.178, 5.279], [8.977, 6.695, 10.316], [4.128, 8.732, 5.749], [7.008, 7.414, 7.299], [8.808, 6.131, 5.775], [6.715, 4.896, 8.064], [2.352, 7.602, 7.345], [4.451, 4.925, 16.261], [8.712, 0.802, 5.124], [9.524, 1.032, 15.432], [2.51, 1.845, 7.435], [8.988, 0.712, 9.657], [7.392, 5.669, 12.021], [5.529, 5.117, 13.778], [9.175, 1.872, 23.745], [9.178, 7.022, 19.563], [3.674, 0.249, 19.707], [7.356, 7.425, 18.886], [2.716, 2.023, 19.881], [9.145, 3.623, 21.79], [6.579, 1.816, 14.379], [8.029, 5.083, 19.249], [1.49, 8.858, 23.818], [9.951, 8.868, 20.087], [5.701, 3.502, 18.18], [8.04, 2.102, 19.346], [5.299, 5.361, 22.275], [9.178, 8.865, 23.754], [9.142, 10.612, 21.798], [7.024, 5.799, 16.354], [6.419, 3.614, 21.978], [3.929, 1.865, 23.757], [9.148, 7.123, 21.789], [10.06, 0.612, 17.933], [1.175, 7.117, 21.989], [9.269, 3.605, 19.7], [2.65, 5.225, 20.002], [1.97, 4.513, 13.987], [3.931, 8.856, 23.745], [7.889, 7.114, 23.371], [10.396, 1.821, 20.217], [10.555, 5.369, 22.276], [10.5, 3.693, 18.172], [10.253, 6.79, 17.955], [7.884, 3.618, 23.371], [3.896, 7.094, 21.797], [3.715, 6.942, 19.659], [9.152, 0.21, 19.666], [10.555, 8.864, 22.288], [3.89, 10.618, 21.8], [3.89, 3.605, 21.791], [3.929, 5.352, 23.751], [10.556, 1.866, 22.283], [1.488, 1.867, 23.813], [1.486, 5.366, 23.809], [7.886, 10.616, 23.379], [2.923, 3.755, 15.699], [2.212, 7.189, 18.387], [1.167, 3.616, 21.992], [2.64, 10.612, 23.388], [6.74, 8.862, 23.802], [1.168, 10.614, 22.005], [6.382, 5.529, 18.19], [1.286, 5.3, 18.458], [6.734, 5.365, 23.8], [7.274, 10.223, 19.196], [9.176, 5.373, 23.742], [1.056, 7.6, 16.434], [3.927, 3.623, 19.6], [10.159, 7.094, 15.061], [5.169, 1.798, 20.134], [2.638, 7.108, 23.382], [6.081, 8.852, 18.267], [4.939, 7.039, 18.057], [5.298, 1.866, 22.281], [4.698, 8.828, 20.041], [6.736, 1.871, 23.804], [2.297, 10.376, 18.413], [5.153, 5.387, 20.069], [5.307, 8.86, 22.278], [6.381, 1.573, 18.437], [6.414, 10.615, 21.994], [4.853, 10.636, 18.057], [2.639, 3.612, 23.38], [6.421, 7.11, 21.98], [10.425, 5.407, 20.18], [10.67, 2.757, 13.856], [6.916, 0.896, 16.677], [8.636, 1.537, 12.957], [8.542, 3.531, 14.97], [4.244, 2.782, 14.691], [0.822, 9.648, 16.126], [3.075, 10.361, 16.203], [10.354, 4.931, 14.779], [4.942, 10.44, 14.952], [7.607, 9.972, 14.316], [2.716, 3.795, 17.976], [4.779, 6.946, 15.487], [1.323, 1.912, 18.241], [6.167, 3.789, 15.204], [1.201, 3.601, 12.288], [1.392, 5.445, 16.378], [4.845, 1.34, 13.04], [2.17, 1.902, 16.278], [6.167, 8.557, 16.368], [8.001, 7.816, 15.275]]}, "notes_on_the_results": {"known_limit": "Where our DFT code holds a lanthanide's 4f shell in the core, it uses pslibrary's PAW files with an added f projector. That projector was set by agreement with VASP, so a repeat in VASP isn't wholly independent. "}, "run_times": ["melt and quench of 2 cells with the learned potential PET-MAD, 64 runs (164 atoms): 3,252 to 5,712 s each on 4 vCPUs (AMD EPYC, Intel Xeon).", "r²SCAN relaxation in VASP, 128 runs (164 atoms): 1,380 to 11,804 s each on 16 vCPUs (AMD EPYC, Intel Xeon).", "HSE06 single point in VASP, 4 runs (164 atoms): 1,364 to 2,276 s each on 16 vCPUs (AMD EPYC)."]}